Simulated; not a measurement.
{"formula": "(C2H10N2)Br2", "space_group": "C2/m", "property": "refractive index and optical absorption", "method": {"name": "r²SCAN+rVV10 by independent particles, moved to HSE06's gap, without excitons, local fields, phonons or spin–orbit coupling", "program": "dft", "known_error": "In our tests on three crystals of molecules or rare-gas atoms the refractive index was 6 to 9% too high, partly because their relaxed cells are denser than the measured ones."}, "notes": ["The onsets rest on HSE06's gap, which is too narrow in such crystals, and leave out excitons, which lower a real edge and so take back much of that error, or reverse it. In our two tests, that gap lay 0.3 and 0.4 eV above the measured edge of absorption.", "Coordinates of k are in the reciprocal axes of the conventional cell.", "The remaining notes are on the crystal's structure and ground state.", "In a crystal of molecules, the gap in r²SCAN+rVV10 was typically 35 to 45% narrower than by G₀W₀ in our tests."], "caution": "Some of these results are doubtful; see the notes after them.", "values": {"refractive_index_at_long_wavelengths": 1.68, "electronic_permittivity": 2.83, "refractive_index_at_589_nm": 1.71, "refractive_index_at_589_nm_by_polarisation": {"at 27° from a": 1.68, "along b": 1.71, "at 16° from c": 1.72}, "birefringence_at_long_wavelengths": 0.038, "birefringence_at_589_nm": 0.042, "abbe_number": 42, "onset_of_direct_absorption_at_1_per_μm_eV": 5.97, "onset_above_band_gap_eV": 0.06, "onset_of_direct_absorption_at_10_per_μm_eV": 6.11, "direct_absorption_at_589_nm_per_μm": 0, "efficiency_of_an_ideal_solar_cell_0.5_μm_thick_by_direct_absorption_percent": 0.0}, "structure": {"cell": {"a": 15.102, "b": 4.742, "c": 4.768, "beta": 101.08}, "sites": [["C", "4i", 0.0283, 0, 0.1498], ["H", "4i", 0.1654, 0, 0.3338], ["H", "8j", 0.0154, 0.1875, 0.2683], ["H", "8j", 0.1421, 0.1753, 0.0248], ["N", "4i", 0.1254, 0, 0.1342], ["Br", "4i", 0.3485, 0, 0.328]], "relaxed_in": "r²SCAN+rVV10", "starting_structure": "a measured one from the Crystallography Open Database"}, "ground_state": {"method": "r²SCAN+rVV10", "program": "dft", "energy_above_hull_meV_per_atom": 79, "magnetic_order": "none"}, "notes_on_the_results": {"notes": ["Every transition is moved up by 0.80 eV, which makes the least direct gap 5.97 eV, as in HSE06. The band gap in HSE06 is 5.91 eV, and without phonons nothing is absorbed between the two.", "The transition across r²SCAN+rVV10's least direct gap, at a point near k = (0.67, 0, 0), is allowed: its Kane energy 2|p|²/m is 2.30 eV, as a mean over polarisations. Another strong transition lies only 0.09 eV higher, and isn't counted.", "The polarisations' onsets lie close together: their spread, from where one reaches 1 per μm to where all do, is 0.06 eV.", "Up to 13 eV, the mean ε₂, smoothed by 0.1 eV, has peaks of 3.4 at 8.6 eV, 3.6 at 9.4 eV and 3.5 at 10.4 eV.", "Spin–orbit coupling, which is left out, narrows the band gap by 0.10 eV, and may move the onsets by as much."]}, "run_times": {"this_property": ["HSE06 single point with band energies (16 atoms, 36 k-points, bands at 7 k-points): 10 s on 16 vCPUs (AMD EPYC).", "r²SCAN+rVV10 single point with independent-particle optics (16 atoms, 120 k-points, 60-point k-mesh for the optics, 62 bands, k·p interpolation between the k-points): 34 s on 4 vCPUs (AMD EPYC).", "r²SCAN+rVV10 single point with independent-particle optics (16 atoms, 120 k-points, 1 k-point for the optics, 28 empty bands): 18 s on 4 vCPUs (AMD EPYC).", "Together these used 6.1 vCPU-minutes."]}}